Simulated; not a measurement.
{"formula": "Tl2O", "space_group": "R-3m", "property": "relaxed structure and ground state", "method": {"name": "B3LYP", "program": "dft", "in_general": "The crystal is relaxed with density functional theory in a plane-wave PAW code, using B3LYP, a hybrid functional that was fitted to molecules, with a fifth of exact exchange, with spin. DFT starts from a learned potential's guess (PET-MAD or PET-OMat) where that lies near the starting structure, and from the starting structure too where the guess goes far. A few collinear magnetic orders are tried wherever a moment survives, and the relaxation keeps the starting symmetry unless such an order lowers it. All this is at 0 K, for perfectly ordered crystals, without zero-point energy, spin–orbit coupling, a Hubbard U or long-range dispersion forces. Here r²SCAN relaxes each crystal first and searches its magnetic orders. B3LYP then relaxes it again on a coarser k-mesh, and its energy is corrected to the usual mesh by the change that r²SCAN shows between the two. In HSE06, where we tested it, that leaves an error of about 2 meV per atom in an insulator, and up to 20 in a metal. Where both functionals give a crystal no moments and a gap of over 0.15 eV, and r²SCAN shows that the coarser mesh displaces its structure, that is corrected in the same way.", "caveats": ["Spin–orbit coupling, which is left out, may narrow this gap. In our tests on 202 insulators with thallium, pooled over methods from PBE and r²SCAN to hybrids and G₀W₀, it took 0.15 eV off the gap in the median, and up to 1.0."]}, "caution": "Some of these results are doubtful; see the notes after them.", "structure": {"cell": {"a": 3.652, "c": 72.435}, "sites": [["Tl", "6c", 0, 0, 0.104], ["Tl", "6c", 0, 0, 0.2709], ["O", "6c", 0, 0, 0.4165]], "relaxed_in": "B3LYP", "starting_structure": "a measured one from the Crystallography Open Database", "before_relaxation": {"space_group": "R-3m", "cell": {"a": 3.516, "c": 37.84}, "sites": [["Tl", "6c", 0, 0, 0.123], ["Tl", "6c", 0, 0, 0.29], ["O", "6c", 0, 0, 0.417]]}}, "values": {"volume_Å3_per_atom": 46.47, "density_g_per_cm3": 5.06, "formation_energy_eV_per_atom": -0.641, "band_gap_eV": 2.23, "least_direct_gap_eV": 2.23, "magnetic_order": "none"}, "measured": ["The calculation began from the structure of COD 1528007 (Sabrowsky, Zeitschrift für anorganische und allgemeine Chemie 381, 266, 1971)."], "notes_on_the_results": {"notes": ["Relaxed Tl₂O: space group R-3m, 6 atoms in the primitive cell, 46.47 Å³ per atom, 5.06 g/cm³", "Neighbours: Tl1 has 3 O at 2.59 Å [TlO₃ trigonal pyramid]. Tl2 has 3 O at 2.59 Å [TlO₃ trigonal pyramid]. O has 6 Tl at 2.59 Å [OTl₆ octahedron]. The shortest Tl–Tl distance is 3.65 Å.", "The strongest bonds, judged by their lengths, form layers.", "Formation energy: −0.641 eV per atom, from hcp Tl (space group P6_3/mmc) and O₂ molecules.", "Magnetism: no moments.", "r²SCAN had relaxed the crystal to 23.82 Å³ per atom.", "Band gap (B3LYP): 2.23 eV, direct, at the zone-boundary point k = (0, 0.5, 1). Spin–orbit coupling, which is left out, may narrow this gap. In our tests on 202 insulators with thallium, pooled over methods from PBE and r²SCAN to hybrids and G₀W₀, it took 0.15 eV off the gap in the median, and up to 1.0. On this structure r²SCAN's gap is 1.44 eV, and direct. Here k is in the reciprocal axes of the conventional cell."], "on_the_method": {"caveats": ["Its layers, chains or molecules are all but unbound in this functional, so its volume probably depends on where the relaxation stopped."]}}, "run_times": {"this_calculation": ["r²SCAN single point, 3 runs (6 atoms): from 5 s (25 k-points, cell with vacuum) to 10 s (200 k-points, cell with vacuum) on 4 vCPUs (AMD EPYC), summing to 24 s.", "r²SCAN relaxation, 2 runs (6 atoms): 8 s (289 k-points, 4 steps) and 22 s (128 k-points, 6 steps) on 4 vCPUs (AMD EPYC).", "B3LYP relaxation, 2 runs (6 atoms): 36 s (25 k-points, cell with vacuum, 9 steps) and 1.9 min (49 k-points, 27 steps) on 16 vCPUs (Intel Xeon).", "r²SCAN single point with band energies, 2 runs (6 atoms, 49 k-points, cell with vacuum): 5 s (bands at 10 k-points) and 9 s (bands at 35 k-points) on 4 vCPUs (AMD EPYC).", "B3LYP single point with band energies (6 atoms, 64 k-points, bands at 3 k-points, cell with vacuum): 28 s on 16 vCPUs (Intel Xeon).", "Together these used 52 vCPU-minutes."]}}